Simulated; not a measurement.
{"formula": "Sc2Mg2Ag2AuZn", "space_group": "P-4m2", "property": "Bader charges", "method": {"name": "r²SCAN, with Bader's analysis of the density", "program": "our DFT code", "known_error": "In our tests on over 100 crystals, our DFT code's and VASP's mean charges of an element differed by 0.01 e in the median, and by about 0.3 e at most, in perchlorates, where our DFT code's match a calculation with all the electrons."}, "notes": ["Sites are numbered by element in the order of the structure's list, and are given only where an element's atoms differ by 0.05 e or more.", "A Bader charge is not an oxidation state: in a salt it's usually smaller, and in an alloy it also counts how the atoms share the space.", "Our own script averages the atoms' charges, and gives any maximum of the density on a bond between two like atoms of a non-metal or metalloid to those atoms.", "Electrons between the atoms, as in an electride, count as an atom's unless the density has a maximum there.", "The values leave out spin–orbit coupling."], "values": {"mean_charges_e": {"Sc": 1.55, "Mg": 1.55, "Ag": -1.44, "Au": -1.97, "Zn": -1.33}, "charges_of_unlike_sites_e": {"Ag1": -1.35, "Ag2": -1.54}, "mean_basin_volumes_Å3": {"Sc": 11.7, "Mg": 6.2, "Ag": 27.4, "Au": 30.9, "Zn": 25.7}}, "structure": {"cell": {"a": 4.701, "c": 6.661}, "sites": [["Sc", "2g", 0, 0.5, 0.249], ["Mg", "2g", 0, 0.5, 0.7487], ["Ag", "1a", 0, 0, 0], ["Ag", "1c", 0.5, 0.5, 0.5], ["Au", "1b", 0.5, 0.5, 0], ["Zn", "1d", 0, 0, 0.5]], "relaxed_in": "r²SCAN", "starting_structure": "a calculated one from the Open Quantum Materials Database"}, "ground_state": {"method": "r²SCAN", "program": "our DFT code", "energy_above_hull_meV_per_atom": 15, "magnetic_order": "none"}, "run_times": {"this_property": ["Our DFT code, r²SCAN single point with Bader charges (8 atoms, 640 k-points): 32 s on 4 vCPUs (AMD EPYC)."]}}